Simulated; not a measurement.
{"formula": "Sc2Mg5Al", "space_group": "Amm2", "property": "Bader charges", "method": {"name": "r²SCAN, with Bader's analysis of the density", "program": "our DFT code", "known_error": "In our tests on over 100 crystals, our DFT code's and VASP's mean charges of an element differed by 0.01 e in the median, and by about 0.3 e at most, in perchlorates, where our DFT code's match a calculation with all the electrons."}, "notes": ["A Bader charge is not an oxidation state: in a salt it's usually smaller, and in an alloy it also counts how the atoms share the space.", "Our own script averages the atoms' charges, and gives any maximum of the density on a bond between two like atoms of a non-metal or metalloid to those atoms.", "Electrons between the atoms, as in an electride, count as an atom's unless the density has a maximum there."], "caution": "Some of these results are doubtful; see the notes after them.", "structure": {"cell": {"a": 4.98, "b": 6.197, "c": 11.179}, "sites": [["Sc", "2a", 0, 0, 0], ["Sc", "2b", 0.5, 0, 0.3512], ["Mg", "2a", 0, 0, 0.5107], ["Mg", "4d", 0, 0.2497, 0.7572], ["Mg", "4e", 0.5, 0.2499, 0.5986], ["Al", "2b", 0.5, 0, 0.8505]], "relaxed_in": "r²SCAN", "starting_structure": "a calculated one from the Open Quantum Materials Database"}, "values": {"mean_charges_e": {"Sc": 1.05, "Mg": null, "Al": -2.95}, "mean_basin_volumes_Å3": {"Sc": 16.5, "Mg": 17.8, "Al": 45.5}, "electrons_outside_the_atoms_per_formula_unit": null}, "ground_state": {"method": "r²SCAN", "program": "our DFT code", "energy_above_hull_meV_per_atom": 49, "magnetic_order": "none"}, "notes_on_the_results": {"notes": ["The density has maxima away from the nuclei, whose 0.56 electrons per formula unit belong to no atom.", "Some are so faint that a small change of the density could remove them. Mg has +0.28 e with them and about +0.17 without, so its charge is not settled.", "The basins leave out 3% of the cell, where the density is under 0.001 electrons per bohr³ or belongs to no atom."]}, "run_times": {"this_property": ["Our DFT code, r²SCAN single point with Bader charges (8 atoms, 504 k-points): 31 s on 4 vCPUs (AMD EPYC)."]}}